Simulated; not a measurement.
{"formula": "VCl2", "space_group": "P-3m1", "property": "relaxed structure and ground state", "method": {"name": "r²SCAN+U+rVV10 (U = 1 eV on V)", "program": "dft", "in_general": "The crystal is relaxed with density functional theory in a plane-wave PAW code, using r²SCAN+U+rVV10, with spin. That is r²SCAN, a meta-GGA functional, with the nonlocal rVV10 term for dispersion forces and Dudarev's U of 1.4 eV on Ti, 1 eV on V, 1 eV on Cr, 1.7 eV on Mn, 2.5 eV on Fe, 2.3 eV on Co, 2.4 eV on Ni, 2.7 eV on Mo and 3 eV on W. DFT starts from a learned potential's guess (PET-MAD or PET-OMat) where that lies near the starting structure, and from the starting structure too where the guess goes far. A few collinear magnetic orders are tried wherever a moment survives, and the relaxation keeps the starting symmetry unless such an order, or an order of the orbitals, lowers it. All this is at 0 K, for perfectly ordered crystals, without zero-point energy or spin–orbit coupling. Each U acts on the metal's d orbitals, made orthogonal to its neighbours' orbitals. Shinagawa et al. fitted the values to oxides' enthalpies and cathodes' voltages (2026, arXiv:2611.35542), and we refitted V's and Fe's to measured enthalpies, since theirs act on other orbitals and are too strong on these. With a U the d electrons can settle in several states. So where a magnetic ion's electrons have a choice of orbitals, or a magnet has little or no gap, the DFT code searches for the lowest state within the cell. Where its orbitals have less symmetry than the crystal, the atoms are free to follow. Bonding puts some charge into orbitals that are formally empty, most often under 0.4 of an electron for each orbital and spin, but up to about 0.75 in those that point at the anions around trivalent or tetravalent Mn or Ni. So a d shell's printed occupations add up to more than its ion's count, by about 0.3 for a divalent ion in an oxide, 1 for a trivalent one, 2 for a tetravalent one, and 2 to 4.5 where it is formally empty.", "caveats": ["The reference energies of O₂, F₂, Cl₂ and each metal with a U, and most values of U, were fitted to measured formation enthalpies, which may have included this crystal's."]}, "caution": "Some of these results are doubtful; see the notes after them.", "values": {"volume_Å3_per_atom": 21.52, "density_g_per_cm3": 3.13, "formation_energy_eV_per_atom": -1.623, "band_gap_eV": 3.24, "least_direct_gap_eV": 3.24, "magnetic_order": "antiferromagnetic", "net_spin_moment_μB_per_formula_unit": 0.0, "largest_atomic_spin_moment_μB": 2.47}, "structure": {"cell": {"a": 3.585, "c": 5.802}, "sites": [["V", "1a", 0, 0, 0], ["Cl", "2d", "1/3", "2/3", 0.2395]], "relaxed_in": "r²SCAN+U+rVV10 (U = 1 eV on V)", "starting_structure": "a calculated one from the Materials Project", "before_relaxation": {"space_group": "P-3m1", "cell": {"a": 3.639, "c": 6.091}, "sites": [["V", "1a", 0, 0, 0], ["Cl", "2d", "1/3", "2/3", 0.2217]]}}, "measured": ["Measured at an unlisted temperature: a = 3.600 Å and c = 5.830 Å (Acta Chemica Scandinavica 13, 2146, 1959; COD 1528165). The relaxed volume is 1.3% smaller. Only the cell is compared, since that entry's coordinates are uncertain."], "notes_on_the_results": {"notes": ["Relaxed VCl₂: space group P-3m1, 3 atoms in the primitive cell, 21.52 Å³ per atom, 3.13 g/cm³", "Neighbours: V has 6 Cl at 2.49 Å [VCl₆ octahedron]. Cl has 3 V at 2.49 Å. The shortest V–V distance is 3.58 Å.", "The strongest bonds, judged by their lengths, form layers, and the shortest contact between those is Cl–Cl at 3.66 Å.", "Formation energy: −1.623 eV per atom, from V's fitted energy and Cl₂'s fitted energy.", "Magnetism: antiferromagnetic, with no net moment. Spins are opposed in 2/3 of the V–V pairs at 3.58 Å. The moments within atomic spheres, whose radii are about 0.4 of each atom's shortest bond and so grow with it, are V ±2.47 μB.", "This is the lowest state found from nine collinear starts. On the structure relaxed from parallel spins, rougher runs with fewer k-points give the states these energies in meV per V, by the share of V–V pairs that are opposed: this order (2/3 at 3.64 Å, all at 5.71 Å and 1/3 at 6.30 Å), −22; 2/3 at 3.64 Å, half at 5.71 Å and 1/3 at 6.30 Å, −22; 2/3 at 3.64 Å, none at 5.71 Å and 1/3 at 6.30 Å, −22; 2/3 at 3.64 Å, all at 5.71 Å and 2/3 at 6.30 Å, −22; parallel, 0. With each relaxed and with the full k-points, this state lies 33 meV per V below parallel spins. The list leaves out further states, from −22 up.", "By our own fit to the orders' energies, the V–V pairs at 3.64 Å favour opposed spins, yet this order has 1/3 of them parallel. So a non-collinear order, which this search leaves out, is likely to be lower on the undistorted crystal, although this order's distortion can make up for that.", "This order strains the crystal by up to 0.7% and shifts atoms by up to 0.03 Å, which is averaged out in the structure above.", "Occupations of the d shells' natural orbitals, out of 1 for each spin, with U = 1 eV on V: V, majority 0.99 × 2, 0.98, 0.16 × 2 and minority 0.13 × 2, 0.04 × 2, 0.03.", "Band gap (r²SCAN+U+rVV10): 3.24 eV, direct. That is in the zone of the magnetic cell, which is 4 times as large as the crystal's primitive cell and folds its bands."]}, "run_times": {"this_calculation": ["r²SCAN+U+rVV10 single point, 11 runs: from 4 s (3 atoms, 144 k-points, light settings) to 11 s (12 atoms, 48 k-points, spin-polarised, light settings) on 4 vCPUs, summing to 77 s.", "r²SCAN+U+rVV10 single point (12 atoms, 48 k-points, spin-polarised, light settings): 6 s on 16 vCPUs (AMD EPYC).", "r²SCAN+U+rVV10 relaxation, 2 runs (3 atoms, 196 k-points, spin-polarised): 5 s (2 steps) and 7 s (7 steps) on 4 vCPUs (AMD EPYC).", "r²SCAN+U+rVV10 relaxation, 5 runs (spin-polarised): from 6 s (3 atoms, 700 k-points, 2 steps) to 17 s (12 atoms, 288 k-points, 2 steps) on 16 vCPUs, summing to 52 s.", "r²SCAN+U+rVV10 single point with band energies, 2 runs (12 atoms, 288 k-points, spin-polarised): 16 s (bands at 54 k-points) and 32 s (bands at 75 k-points) on 16 vCPUs.", "Together these used 34 vCPU-minutes."]}}